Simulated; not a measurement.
{"material": "amorphous Ge₄₄As₂₆Se₂₀Te₁₀", "nominal_atomic_percent": {"As": 26.0, "Ge": 44.0, "Se": 20.0, "Te": 10.0}, "how_its_cells_were_made": "A learned potential (a NEP) cooled 6 melts of about 100 atoms (starting temperature 1200 K) at 0.7 K/ps, under 0.3 GPa, and another, PET-MAD, annealed them. VASP, in r²SCAN+rVV10 without spin, then relaxed each glass's atoms and volume at 0 K. The melts were cooled under a load, which was chosen to bring six trial glasses near their measured densities. So fast a quench leaves more disorder than a real glass has, and the composition may really crystallise or unmix.", "cell": "Number 2 of 6. One cell's values scatter about the glass's.", "atoms_in_the_cell": {"As": 26, "Ge": 44, "Se": 20, "Te": 10}, "structure": {"method": "A learned potential's quench, last relaxed in r²SCAN+rVV10 by our DFT code.", "cubic_cell_side_angstrom": 13.787, "positions_angstrom": {"As": [[9.42, 11.17, 3.67], [8.66, 13.21, 2.53], [9.81, 6.89, 4.44], [5.15, 1.89, 8.76], [1.78, 5.78, 8.27], [7.44, 7.06, 10.8], [0.1, 13.69, 13.1], [10.81, 13.43, 6.11], [4.9, 4.37, 6.54], [7.33, 1.64, 5.62], [8.2, 9.98, 0.24], [1.4, 2.08, 6.49], [0.9, 5.6, 11.54], [13.34, 6.3, 4.25], [9.27, 5.84, 9.69], [13.12, 6.87, 1.85], [1.28, 3.9, 9.79], [2.87, 8.55, 0.34], [13.54, 13.79, 9.35], [3.42, 8.69, 10.37], [12.57, 4.49, 1.23], [4.73, 8.52, 12.45], [3.44, 11.89, 8.18], [5.09, 2.48, 5.04], [1.18, 8.96, 7.08], [6.69, 0.35, 7.66]], "Ge": [[11.95, 12.82, 0.47], [11.94, 1.9, 9.72], [12.57, 12.52, 7.55], [2.47, 4.36, 6.38], [13.08, 12.3, 11.22], [9.69, 1.18, 8.65], [3.11, 4.4, 2.41], [2.55, 11.9, 11.99], [3.99, 6.57, 9.14], [6.58, 8.59, 1.73], [7.07, 3.5, 8.94], [12.68, 4.52, 12.54], [10.28, 1.51, 2.63], [8.95, 4.59, 3.85], [7.9, 3.98, 6.52], [1.89, 5.51, 4.27], [10.12, 4.95, 1.51], [10.64, 7.34, 2.07], [5.1, 10.19, 9.21], [2.15, 11.01, 6.26], [5.69, 1.13, 11.14], [2.85, 4.79, 12.91], [5.8, 5.24, 10.18], [3.28, 0.81, 5.39], [10.09, 9.79, 1.77], [11.44, 1.71, 4.97], [5.82, 5.88, 4.65], [12.82, 10.05, 7.71], [9.23, 9.32, 11.69], [4.84, 13.04, 6.58], [5.49, 3.87, 3.04], [3.71, 6.32, 0.94], [10.53, 7.4, 8.06], [4.76, 10.97, 12.51], [11.81, 11.93, 4.28], [6.42, 0.44, 3.26], [2.27, 0.44, 8.9], [10.54, 5.62, 11.8], [10.69, 11.49, 11.4], [4.31, 9.77, 1.97], [7.75, 12.51, 0.2], [6.86, 8.43, 8.77], [3.23, 11.02, 3.97], [0.1, 8.63, 4.88]], "Se": [[0.94, 10.64, 10.75], [6.16, 6.35, 0.92], [12.89, 3.87, 8.72], [6.75, 2.38, 1.67], [12.36, 0.22, 2.45], [10.06, 13.38, 12.92], [13.76, 2.36, 4.52], [11.68, 9.51, 5.6], [5.09, 11.88, 0.9], [0.9, 9.93, 3.13], [0.52, 12.71, 5.8], [11.95, 8.9, 9.56], [8.71, 9.04, 7.52], [8.95, 4.56, 13.28], [5.22, 7.46, 7.28], [4.91, 3.85, 11.94], [12.17, 10.49, 0.76], [1.52, 12.0, 0.34], [2.82, 0.41, 11.31], [12.26, 2.21, 12.11]], "Te": [[8.38, 2.15, 10.84], [2.76, 13.54, 3.09], [9.78, 12.29, 9.08], [2.18, 2.76, 0.62], [11.27, 7.9, 12.73], [10.59, 3.97, 6.07], [7.62, 8.32, 4.21], [3.61, 7.48, 4.17], [5.83, 11.31, 5.0], [6.49, 11.86, 10.83]]}}, "density": {"method": "The volume that VASP's r²SCAN+rVV10 gave after the learned potential's quench.", "known_error": "It was about 4% under the measured density in 32 chalcogenide glasses and films.", "g_per_cm3": 5.07}, "thermal_conductivity": {"method": "Calculated by the harmonic theory of Allen and Feldman, in r²SCAN+rVV10 without spin, by our plane-wave PAW DFT code. That relaxed the cell's atoms again at its volume, to 0.003 eV/Å, and found its force constants by perturbation theory, at 300 eV and Γ. They were interpolated to 4×4×4 wavevectors. The long-ranged forces of the Born charges are left out in this cell, where the filled and empty levels at that k-point, which may be a defect's, lie within 0.5 eV, and the levels there are smeared by 0.05 eV. A mode's diffusivity sums its couplings to the others by the heat flux, and we gave that sum's delta function a Gaussian's standard deviation of 0.44 meV, which is four spacings of the lower half of the modes. The modes have Bose–Einstein statistics, and the structure is frozen at every temperature. Anharmonicity, the long free paths of sound waves, any electrons' heat and a film's interfaces are left out.", "known_error": "It usually reads low, and it failed its check on changes. For about 35 chalcogenide glasses and films at room temperature, it gave a median of about 0.75 of the measured value, and 0.6 to 1.15 for eight in ten. Most bulk selenides read about 0.7, as did Ge₂Sb₂Te₅, the best-measured film, while one laboratory's films and two Te-rich glasses mostly read high. It followed the changes among bulk Ge–Ga–Se glasses, but among like tellurides it did worse than assuming none. Other temperatures are unchecked, and many such glasses soften or crystallise below 600 K.", "at_300_k_w_per_m_k": 0.201, "along_x_y_and_z_at_300_k_w_per_m_k": [0.199, 0.201, 0.204], "by_temperature_w_per_m_k": {"100 K": 0.179, "150 K": 0.192, "200 K": 0.197, "250 K": 0.2, "300 K": 0.201, "400 K": 0.203, "500 K": 0.204, "600 K": 0.204}}, "run_times": ["r²SCAN+rVV10 relaxation, perturbation theory and Allen–Feldman sums in our DFT code (100 atoms): 888 s on 16 vCPUs (AMD EPYC)."]}